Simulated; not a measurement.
{"formula": "Pb3SnTe4", "space_group": "Pmn2_1", "property": "surface energy and band edges", "of": {"face": "(0 0 1)", "terminations": ["PbSnTe2 (out of Pb3SnTe3), with Te at 3.12 Å beneath it as cut", "Pb2Te (out of Pb3SnTe3), with Te at 0.14 Å beneath it as cut"]}, "method": {"name": "r²SCAN+rVV10 on a slab", "program": "dft"}, "notes": ["The cut shares one plane's atoms unevenly between the two sides, and a face that ends in a whole plane can have very different values.", "The cut breaks 9.2 Pb–Te (3.20 to 3.37 Å) bonds per nm², besides 3.1 Sn–Te (3.51 to 3.64 Å) contacts, for the two new faces together.", "The slab's two sides differ, so its energy and stress are their means, and any pair of numbers is in the order of the terminations.", "The slab is bare and stoichiometric. A learned potential (PET-OMat) chose its cut.", "The values leave out spin–orbit coupling.", "The remaining notes are on the crystal's structure and ground state.", "The ground state's two gaps alone don't show whether spin–orbit coupling has inverted the bands.", "Without spin–orbit coupling, the gap in r²SCAN+rVV10 of a compound of Pb, Bi or Po can be far wider than the real one, as it is in PbTe and Bi₂Te₃.", "With spin–orbit coupling a gap in r²SCAN+rVV10 is usually too narrow, unless the bands are inverted, so it needn't be nearer the real one than the gap without."], "caution": "Some of these results are doubtful; see the notes after them.", "values": {"mean_surface_energy_J_per_m2": null, "ionisation_energy_eV": null, "electron_affinity_eV": null}, "structure": {"cell": {"a": 8.939, "b": 10.896, "c": 6.515}, "sites": [["Pb", "2a", 0, 0.1804, 0], ["Pb", "4b", 0.2262, 0.6602, 0.0023], ["Sn", "2a", 0, 0.8448, 0.514], ["Te", "2a", 0, 0.1789, 0.4941], ["Te", "2a", 0, 0.8781, 0.9784], ["Te", "4b", 0.2256, 0.6465, 0.493]], "relaxed_in": "r²SCAN+rVV10", "starting_structure": "a calculated one from the Alexandria database", "slab": {"atoms": 48, "thickness_A": 19.5, "surface_cell": {"a": 8.94, "b": 10.9, "gamma": 90.0}}}, "ground_state": {"method": "r²SCAN+rVV10", "program": "dft", "energy_above_hull_meV_per_atom": 155, "magnetic_order": "none"}, "notes_on_the_results": {"notes": ["As cut, the slab has an electric field inside, from a polar cut or from charge that passes between its sides, and it wasn't relaxed. Another termination of this face needn't have one. Such a field tilts a slab's levels, and makes its energy depend on its thickness. So its figures are unreliable, and none is given as a value.", "The remaining notes are on the crystal's structure and ground state.", "Another structure of this formula, one from the Materials Project in space group P4/mmm, lies 151 meV per atom below the crystal."], "on_the_method": {"known_error": "None applies, since it gives no value."}}, "run_times": {"this_property": ["The learned potential PET-OMat, first guess at the structure, which DFT may not use (16 atoms): 14 s on 4 vCPUs (AMD EPYC).", "The learned potential PET-OMat, screening and relaxations of candidate slabs, 4 runs (at most 128 atoms): from 30 s (1 face) to 3.3 min (14 faces) on 16 vCPUs, summing to 5.7 min.", "r²SCAN+rVV10 relaxation in a fixed cell, 9 runs (cell with vacuum): from 23 s (16 atoms, 12 k-points, 5 steps) to 4.3 min (48 atoms, 12 k-points, 10 steps) on 16 vCPUs (AMD EPYC), summing to 16 min.", "r²SCAN+rVV10 single point, 5 runs (16 atoms): from 24 s (6 k-points, cell with vacuum) to 43 s (50 k-points) on 4 vCPUs (AMD EPYC), summing to 2.9 min.", "r²SCAN+rVV10 single point, 13 runs: from 15 s (16 atoms, 60 k-points) to 82 s (48 atoms, 15 k-points, cell with vacuum) on 16 vCPUs (AMD EPYC), summing to 8.9 min.", "r²SCAN+rVV10 single point with band energies, 4 runs (cell with vacuum): from 50 s (32 atoms, 20 k-points, bands at 16 k-points) to 2.4 min (48 atoms, 15 k-points, bands at 17 k-points) on 16 vCPUs (AMD EPYC), summing to 6.4 min.", "r²SCAN+rVV10 single point with band energies, 2 runs (16 atoms, bands at 1 k-point): 24 s (32 k-points) and 26 s (36 k-points) on 4 vCPUs (AMD EPYC).", "HSE06 single point with band energies (16 atoms, 36 k-points, bands at 7 k-points): 58 s on 32 vCPUs (AMD EPYC).", "HSE06 single point, 2 runs (16 atoms, 6 k-points, cell with vacuum): 38 to 45 s each on 16 vCPUs (AMD EPYC).", "Together these used 11 vCPU-hours.", "These runs were for 7 cuts of its faces together."]}}